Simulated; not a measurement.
{"formula": "Mg3CdTe4", "space_group": "P-4m2", "property": "point defect", "of": {"defect": "Cd on Mg's site", "site": ["Mg", "2f", 0.5, 0.5, 0.2484]}, "method": {"name": "r²SCAN+rVV10 supercell at one k-point, searched from several starting structures in PBEsol, corrected for its size, and set against HSE06's band edges", "program": "VASP 6.6.1, with our DFT code for the band edges and the permittivity, and pydefect 0.10.1 for the correction", "known_error": "This sort of defect wasn't checked systematically, but donors' levels deeper than 0.1 eV were 0.4 eV from measured ones on average, and anion vacancies' 0.6 eV; formation energies were 0.5 eV off for Schottky and Frenkel pairs, nearly all in halides, and a like calculation of neutral oxygen vacancies was 0.8 eV off."}, "notes": ["Charges from +2 to −2 were calculated, in a supercell of 48 atoms whose images lie 10.2 Å apart. There, at one mean-value k-point, away from Γ, VASP relaxed 17 defect structures with PBEsol, and then, with r²SCAN+rVV10, the best at each charge that the defect held. A relaxation stops, often at its first step in the second functional, once it is predicted to gain under 4 meV more in the first or 8 meV in the second, and that gain is counted. One that runs out of steps may have up to 50 meV left. The size correction (after Kumagai and Oba) uses a static permittivity of 7.8 to 7.9 by axis. Of two sites it is on the one that is lowest at a charge of 0, by 0.01 eV in PBEsol. Its other charges were started only there, and on another site its levels may differ.", "An electron that might trap itself beside it wasn't sought. Only the nearest neighbours are listed, so longer bonds may be left out. HSE06 often makes so wide a gap too narrow, by a few tenths of an eV or, in the widest, by over 2 eV, so levels may lie further from one edge or both than is given, and one just inside the true gap may be missed. The edges' error also passes into the formation energies of charged states, and of those with a shallow or localised carrier.", "The remaining notes are on the crystal's structure and ground state.", "The gap in r²SCAN+rVV10 is typically 20 to 30% too narrow, by our tests.", "With spin–orbit coupling a gap in r²SCAN+rVV10 is usually too narrow, so it needn't be nearer the real one than the gap without."], "structure": {"cell": {"a": 4.571, "c": 12.894}, "sites": [["Mg", "1a", 0, 0, 0], ["Mg", "2f", 0.5, 0.5, 0.2484], ["Cd", "1d", 0, 0, 0.5], ["Te", "2g", 0, 0.5, 0.1243], ["Te", "2g", 0, 0.5, 0.6285]], "relaxed_in": "r²SCAN+rVV10", "starting_structure": "a calculated one, made by putting other elements into a structure from the Materials Project or the Crystallography Open Database and relaxing it with the learned potential PET-OMat"}, "values": {"host_band_gap_eV": 2.77, "stable_charges": [0], "transition_levels": [], "formation_energy_with_fermi_level_at_valence_band_top_eV": {"+2": 0.7, "0": 0.02, "-1": 3.46, "-2": 6.35}, "formation_energy_with_fermi_level_in_mid_gap_eV": 0.02, "growth_for_these_energies": {"favours_the_defect": "most", "chemical_potentials_from_elements_at_0_K_eV": {"Cd": -0.94, "Mg": -1.97}, "in_equilibrium_with": ["solid CdTe from the Materials Project"]}}, "ground_state": {"method": "r²SCAN+rVV10", "program": "our DFT code", "energy_above_hull_meV_per_atom": 2, "magnetic_order": "none"}, "notes_on_the_results": {"notes": ["Aligned by the mean electrostatic potential, HSE06's valence-band top lies 0.27 eV below r²SCAN+rVV10's, and its conduction-band bottom 0.06 eV above r²SCAN+rVV10's, whose gap is 2.44 eV with the supercell's settings. These values leave out spin–orbit coupling, which narrows the ground state's gap by 0.25 eV. Unless it is said below, a deep level stays put while those edges move, so its depth changes by that edge's shift.", "The defect is neutral at every Fermi level, with no level in the gap. No positive state was found to be stable in the gap (though the crossing (+2/0) lies only 0.34 eV inside the valence band).", "At a charge of 0, it has 4 Te at 2.81 Å, where Mg had 4 Te at 2.79 Å.", "At a charge of +2 it or the atoms near it can rearrange, but the best such structure that was found misses being stable by 0.68 eV where it comes nearest: it has 4 Te at 2.72 to 2.98 Å, where Mg had 4 Te at 2.79 Å, and lies 0.7 Å off the site, and 2 Te atoms have moved 0.9 Å off their sites.", "These energies put the crystal 2 meV per atom above its competing phases of other formulas, which is within the functional's error, so it is taken as level with them, which narrows the chemical potentials' range or fixes them."]}, "run_times": {"this_property": ["Our DFT code, r²SCAN single point, 2 runs (8 atoms): 7 s (32 k-points) and 13 s (128 k-points) on 4 vCPUs (Intel Xeon).", "Our DFT code, r²SCAN single point with band energies, 3 runs (8 atoms): from 9 s (32 k-points, bands at 3 k-points) to 15 s (147 k-points, bands at 4 k-points) on 4 vCPUs, summing to 38 s.", "Our DFT code, HSE06 single point with band energies (8 atoms, 36 k-points, bands at 2 k-points): 54 s on 16 vCPUs (AMD EPYC).", "Our DFT code, r²SCAN DFPT Γ-point phonons, permittivity and Born charges with their ground state (8 atoms, 72 k-points, further k-points of its own for the field's response): 49 s on 16 vCPUs (AMD EPYC).", "pydefect, finite-size charge corrections, 19 runs: 2 to 3 s each on 4 vCPUs (AMD EPYC), summing to 39 s.", "Its runs, timed or not, include those on the perfect crystal, and any on an element, but not those behind its hull of competing phases."]}}